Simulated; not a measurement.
{"formula": "GdVO4", "space_group": "I4_1/amd", "property": "the elastic constants, and the bulk, shear and Young's moduli", "method": {"name": "small strains, starting from the crystal as relaxed in r²SCAN", "program": "our DFT code", "run_in": "r²SCAN", "as_run": ["Our DFT code strained the relaxed crystal, in r²SCAN."], "in_general": "The cell is strained slightly along each independent direction, its atoms are relaxed, and the elastic constants are read from the stresses, in the ground state's own method and magnetic order. The moduli are Hill's means for a dense polycrystal at 0 K. They say how a perfect crystal gives at first, and nothing of when it yields or breaks. Our DFT code, VASP or ABINIT gives the forces and stresses, and our own scripts fit the constants to them. Outside our DFT code they also relax the atoms, and they correct VASP's stress for its cutoff."}, "notes": ["Our DFT code strained the relaxed crystal, in r²SCAN."], "caution": "Some of these results are doubtful; see the notes after them.", "structure": {"origin_choice": 2, "cell": {"a": 7.214, "c": 6.34}, "sites": [["Gd", "4a", 0, 0.75, 0.125], ["V", "4b", 0, 0.25, 0.375], ["O", "16h", 0, 0.0676, 0.2032]], "relaxed_in": "r²SCAN", "starting_structure": "a measured one from the Crystallography Open Database"}, "values": {"bulk_modulus_in_GPa": 134, "shear_modulus_in_GPa": 49, "Young's_modulus_in_GPa": 130}, "notes_on_the_results": {"notes": ["Elastic constants in GPa (atoms relaxed under strains of about 1%, x along a and y in the plane of a and b): C₁₁ = 241, C₁₂ = 45.6, C₁₃ = 85.6, C₃₃ = 313, C₄₄ = 46.0, C₆₆ = 14.4.", "A polycrystal, by Hill's mean: bulk modulus 134 GPa, shear modulus 48.6 GPa, Young's modulus 130 GPa, Poisson's ratio 0.34. The crystal is so anisotropic that the mean is only a rough guide, since Reuss's and Voigt's bounds put the shear modulus between 37.3 and 59.9 GPa."]}, "run_times": {"this_calculation": ["Our DFT code, r²SCAN relaxation in a fixed cell for the elastic constants, 5 runs (12 atoms, 5×5×5 k-mesh, spin-polarised): from 34 s (2 steps) to 1.7 min (5 steps) on 4 vCPUs, summing to 6.1 min."]}}